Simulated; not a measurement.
{"formula": "Ba2VSe4", "space_group": "P2_1/m", "property": "surface energy and work function", "of": {"face": "(0 0 1)", "termination": "Ba, with Se at 0.50 Å beneath it as cut"}, "method": {"name": "r²SCAN+rVV10 on a slab", "program": "dft", "known_error": "In our r²SCAN tests on four faces of Fe and Ni, work functions were 0.25 to 1.0 eV too low, and Fe's mean surface energy matched measurement; other magnets' are untested."}, "notes": ["The slab was started in the crystal's magnetic order, and no other was tried at the face.", "The surface stress is rough: in our test on one face of a metal, it went from 0.8 to 1.9 N/m with the mesh and the thickness.", "The moments are sizes, for each element's outermost atoms, however deep those lie. Each is within a sphere whose radius is about 0.4 of its atom's shortest bond, so a change in that bond at the face changes the value by that alone.", "The cut breaks 12.5 Ba–Se (3.29 to 3.38 Å) bonds per nm², for the two new faces together.", "The slab is bare and stoichiometric. A learned potential (PET-OMat) chose its cut and starting positions, from which r²SCAN+rVV10 relaxed it. A reconstruction may have been missed, and no other thickness was tried.", "The remaining notes are on the crystal's structure and ground state.", "r²SCAN+rVV10 can choose the wrong magnetic order, or give one to a crystal that really has none."], "caution": "The crystal's structure or ground state is in some doubt; see the notes after the results.", "values": {"surface_energy_J_per_m2": 0.49, "work_function_eV": 3.08, "tensile_surface_stress_averaged_over_directions_N_per_m": 0.5, "outer_atoms_move_out_from_slab_middle_A": {"Ba": -0.35}, "moment_within_spheres_of_topmost_atoms_μB": {"V": 0.8}, "their_moment_within_spheres_in_the_crystal_μB": {"V": 0.96}}, "structure": {"cell": {"a": 6.949, "b": 6.888, "c": 9.328, "beta": 109.42}, "sites": [["Ba", "2e", 0.1964, 0.25, 0.4156], ["Ba", "2e", 0.2907, 0.25, 0.9617], ["V", "2e", 0.7013, 0.25, 0.7863], ["Se", "2e", 0.862, 0.25, 0.0511], ["Se", "2e", 0.9182, 0.25, 0.6407], ["Se", "4f", 0.477, 0.5083, 0.7203]], "relaxed_in": "r²SCAN+rVV10", "starting_structure": "a calculated one from the Alexandria database", "slab": {"atoms": 56, "thickness_A": 17.6, "surface_cell": {"a": 6.95, "b": 13.78, "gamma": 90.1}}}, "ground_state": {"method": "r²SCAN+rVV10", "program": "dft", "energy_above_hull_meV_per_atom": 3, "magnetic_order": "ferromagnetic", "kind_of_order_is_decided_in_this_method": false}, "notes_on_the_results": {"notes": ["The remaining notes are on the crystal's structure and ground state.", "The magnetic order is undecided, since an order that lay near or below parallel spins in rougher runs has no final run on this structure.", "A distortion to a lower symmetry shifts atoms by up to 0.01 Å, which is averaged out in the structure that is given.", "Calculated moments can open a gap as narrow as this crystal's in one that is really a metal, as r²SCAN's do in TaSe₂, though a real gap may also be wider."]}, "run_times": {"this_property": ["The learned potential PET-OMat, first guess at the structure, which DFT may not use (28 atoms): 11 s on 4 vCPUs (Intel Xeon).", "The learned potential PET-OMat, screening and relaxations of candidate slabs, 3 runs (at most 96 atoms): from 82 s (1 face) to 3.5 min (12 faces) on 16 vCPUs, summing to 6.5 min.", "r²SCAN+rVV10 relaxation in a fixed cell, 3 runs (56 atoms, spin-polarised, cell with vacuum): from 4.8 min (18 k-points, 5 steps) to 7.3 min (16 k-points, 5 steps) on 16 vCPUs (AMD EPYC), summing to 19 min.", "r²SCAN+rVV10 single point, 6 runs (spin-polarised): from 3.7 min (28 atoms, 275 k-points) to 7.2 min (56 atoms, 32 k-points, cell with vacuum) on 16 vCPUs (AMD EPYC), summing to 30 min.", "Together these used 15 vCPU-hours.", "These runs were for 3 cuts of its faces together."]}}